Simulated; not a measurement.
{"material": "amorphous Ta₅₁Zr₂₆Ti₂₃ oxide", "family": "optical oxide films and glasses", "design": {"base": "Ta", "second": "Ti", "second_percent": 23, "third": "Zr", "third_percent": 26, "fourth": null, "fourth_percent": 0}, "nominal_atomic_percent": {"O": 69.28, "Ta": 15.67, "Ti": 7.07, "Zr": 7.99}, "method": "One cell of this glass, which learned potentials quenched from the melt and DFT then relaxed. One cell's values scatter about the glass's. Springs kept the hot anions from pairing. So fast a quench leaves more disorder than a real glass has, and the composition may really crystallise or unmix. VASP then calculated the cells in r²SCAN+rVV10 at one k-point, without spin. A cell counts as relaxed if no force is over 0.15 eV/Å. A learned potential proposes how the ions follow a strain or a field, and directions in which it slides are pinned. That can leave one cell's modulus a fifth too high. The moduli are Voigt's averages, an upper bound. Neighbours are counted within 1.32 times the cation's usual distance to its three nearest anions, and their means are over the cations. The mean bond length averages each kind of bond's median. The formation energy is from the elements' crystals and molecules, whose runs had their own cutoff and k-meshes, with no correction. The electrons' responses are plain r²SCAN's. The spectrum is of independent electrons on a finer mesh, with the empty bands raised by HSE06's shift. Tauc's line is fitted where α is 30,000 to 200,000 per cm, and no gap is given where it ends well below the cells' lowest transitions. The index is at 633 nm, from ε∞ in a finite field, with that spectrum's dispersion.", "check_against_measurements": {"summary": "Against measurements on dense films and bulk glasses of oxides and oxynitrides, this method's mean error, and its root-mean-square error in a change, were: density 1% low and 5% (45 cases); Young's modulus 18% low and 21% (29 cases); index 1% high and 3% (34 cases); dielectric constant κ 3% low and 37% (76 cases); Tauc gap 13% low and 23% (31 cases, and 1 with no value). Over amorphous materials of all sorts, they were 1% high and 2% for 50 bond lengths, and 1% high and 13% for 53 coordination numbers. No formation energy or thermal conductivity was compared.", "properties": {"density": {"bar": "met", "least_change_taken_as_resolved": "12%"}, "Young's modulus": {"bar": "missed, with an error in a change of 21% (23% among films), against a bar of 11% and 64% for predicting no change", "least_change_taken_as_resolved": "26%"}, "refractive index": {"bar": "missed, with an error in a change of 4.1% among films, against a bar of 3.5% and 19% for predicting no change", "least_change_taken_as_resolved": "7%"}, "dielectric constant κ": {"bar": "missed, with an error in a change of 37% (45% among films), against a bar of 15% and 90% for predicting no change", "least_change_taken_as_resolved": "57%"}, "Tauc gap": {"bar": "missed, with an error in a change of 23%, against a bar of 9% and 39% for predicting no change", "least_change_taken_as_resolved": "26%"}, "mean bond length": {"bar": "missed, with an error in a change of 2.7% among films, against a bar of 2% and 22% for predicting no change", "least_change_taken_as_resolved": "4%"}, "mean coordination number": {"bar": "missed, with an error in a change of 13% (15% among films), against a bar of 10% and 69% for predicting no change", "least_change_taken_as_resolved": "17%"}}}, "atoms_in_the_cell": {"O": 70, "Ta": 16, "Ti": 7, "Zr": 8}, "density_g_per_cm3": 6.002, "youngs_modulus_gpa": 92.291, "mean_coordination": 5.742, "mean_bond_length_angstrom": 1.992, "formation_energy_ev_per_atom": -3.216, "static_dielectric_constant": 18.742, "refractive_index": 2.104, "tauc_gap_ev": 4.667, "bulk_modulus_gpa": 74.228, "shear_modulus_gpa": 35.695, "electronic_dielectric_constant": 4.246, "hse06_gap_between_levels_at_gamma_ev": 4.382, "failures": [], "structure_from_the_learned_potential": {"cubic_cell_side_angstrom": 11.173, "positions_angstrom": {"O": [[8.989, 2.991, 7.639], [7.271, 6.66, 10.949], [6.413, 1.465, 0.808], [3.231, 3.521, 2.407], [2.526, 9.835, 10.683], [2.42, 1.445, 3.796], [2.045, 8.013, 1.828], [4.748, 3.471, 0.141], [2.828, 1.65, 6.545], [1.02, 0.299, 1.614], [3.962, 5.926, 1.638], [9.68, 4.691, 3.754], [10.196, 7.59, 3.311], [5.146, 1.355, 3.43], [6.655, 9.562, 9.625], [7.502, 7.556, 5.428], [2.303, 10.459, 5.282], [4.888, 2.765, 8.054], [4.276, 8.212, 9.074], [9.991, 8.306, 6.07], [4.915, 10.65, 5.325], [0.026, 9.174, 0.903], [0.015, 6.584, 7.987], [8.136, 2.527, 3.646], [9.253, 8.858, 8.765], [7.602, 10.977, 4.356], [5.147, 5.885, 9.879], [8.905, 0.944, 1.556], [6.264, 8.696, 3.33], [2.244, 4.413, 4.96], [3.35, 10.172, 2.566], [2.333, 4.618, 7.811], [10.584, 5.875, 0.635], [7.063, 4.678, 5.023], [6.828, 4.57, 7.899], [0.867, 3.052, 0.703], [4.497, 5.505, 6.686], [1.067, 9.317, 7.581], [8.956, 11.009, 10.576], [6.854, 2.133, 6.262], [4.698, 3.398, 5.06], [3.434, 1.355, 1.213], [0.228, 4.377, 9.146], [5.411, 8.227, 0.549], [1.191, 5.563, 2.956], [0.47, 0.956, 7.619], [7.028, 7.07, 8.333], [6.189, 3.694, 2.623], [7.182, 3.403, 10.055], [10.087, 1.098, 5.053], [2.433, 7.185, 7.549], [8.391, 8.996, 1.248], [9.032, 0.289, 7.521], [0.413, 2.838, 3.289], [7.236, 1.102, 9.239], [9.73, 2.349, 10.247], [11.026, 3.404, 6.163], [8.659, 3.604, 1.052], [11.016, 5.942, 5.553], [1.587, 7.48, 9.93], [7.805, 6.116, 2.758], [7.469, 9.514, 7.078], [3.193, 10.556, 8.231], [5.072, 8.013, 6.125], [1.867, 7.701, 5.17], [2.287, 5.063, 10.547], [8.737, 6.042, 6.749], [9.964, 10.437, 2.976], [9.093, 5.174, 9.409], [4.021, 6.306, 4.187]], "Ta": [[3.587, 6.993, 5.864], [8.157, 1.795, 11.017], [8.927, 0.747, 3.576], [6.711, 2.638, 8.083], [2.048, 0.036, 6.96], [0.386, 4.274, 4.452], [1.949, 9.779, 1.256], [1.756, 2.026, 2.011], [10.102, 1.641, 6.834], [8.183, 10.426, 8.904], [5.03, 2.296, 1.699], [0.56, 7.72, 6.53], [4.015, 5.128, 11.152], [5.909, 7.862, 9.975], [2.511, 8.792, 9.01], [3.668, 0.102, 4.026]], "Ti": [[1.553, 5.738, 8.946], [3.003, 5.182, 3.132], [9.652, 10.232, 1.193], [7.368, 5.257, 9.665], [8.054, 4.206, 2.648], [8.507, 8.014, 7.316], [6.324, 2.976, 4.639]], "Zr": [[9.147, 6.539, 4.555], [10.576, 4.071, 10.982], [6.962, 7.739, 1.795], [10.108, 4.796, 7.551], [3.499, 3.518, 6.667], [6.493, 5.984, 6.45], [0.208, 7.162, 1.824], [6.456, 9.452, 5.153]]}}, "structure_relaxed_by_dft": {"cubic_cell_side_angstrom": 11.201, "positions_angstrom": {"O": [[9.09, 3.005, 7.774], [7.389, 6.673, 11.011], [6.33, 1.813, 0.716], [3.202, 3.595, 2.585], [2.303, 9.564, 10.54], [2.345, 1.356, 3.643], [1.795, 8.34, 2.134], [4.98, 4.333, 0.663], [2.943, 1.503, 6.482], [1.034, 0.464, 1.359], [2.931, 6.066, 1.402], [9.672, 4.687, 3.877], [10.044, 7.65, 3.427], [5.013, 1.315, 3.164], [6.736, 9.58, 9.941], [7.525, 7.619, 5.559], [2.256, 10.421, 5.138], [4.995, 2.737, 8.043], [4.552, 8.357, 8.9], [10.075, 8.336, 6.181], [4.843, 10.608, 5.173], [11.052, 9.241, 0.832], [0.194, 6.571, 8.143], [8.189, 2.524, 3.75], [9.279, 8.921, 8.828], [7.606, 10.883, 4.394], [5.31, 5.927, 9.672], [8.684, 0.901, 1.623], [6.175, 8.603, 3.376], [2.253, 4.59, 4.98], [3.337, 10.358, 2.206], [2.187, 4.466, 7.53], [10.66, 6.047, 0.622], [7.135, 4.818, 5.193], [6.909, 4.597, 7.975], [0.807, 3.339, 0.808], [4.55, 5.36, 6.607], [1.165, 9.229, 7.609], [8.927, 11.044, 10.651], [7.057, 2.156, 6.313], [4.786, 3.198, 5.067], [3.409, 1.828, 0.911], [0.287, 4.366, 9.277], [5.178, 7.649, 0.521], [0.937, 5.655, 3.122], [0.559, 0.86, 7.504], [7.118, 7.175, 8.4], [6.288, 3.736, 2.852], [7.23, 3.397, 10.094], [10.059, 1.061, 5.12], [2.542, 7.108, 7.497], [8.217, 9.002, 1.354], [9.128, 0.319, 7.674], [0.444, 2.877, 3.346], [7.238, 1.091, 9.291], [9.733, 2.382, 10.416], [11.041, 3.402, 6.235], [8.678, 3.695, 1.111], [10.987, 5.927, 5.701], [2.564, 6.973, 9.991], [7.798, 6.115, 2.836], [7.42, 9.594, 7.205], [3.323, 10.371, 8.084], [5.015, 7.849, 6.04], [1.861, 7.574, 5.159], [2.817, 4.467, 10.131], [8.793, 6.133, 6.898], [10.033, 10.551, 2.934], [9.121, 5.176, 9.489], [4.07, 6.299, 3.943]], "Ta": [[3.566, 6.754, 5.7], [8.145, 1.75, 11.079], [8.899, 0.702, 3.634], [6.841, 2.661, 8.122], [2.113, 11.089, 6.846], [0.381, 4.282, 4.532], [1.767, 9.888, 1.112], [1.768, 2.171, 1.918], [10.183, 1.641, 6.881], [8.143, 10.454, 8.932], [4.981, 2.631, 1.678], [0.602, 7.62, 6.581], [3.914, 5.643, 11.031], [6.019, 7.837, 9.983], [2.713, 8.656, 8.875], [3.667, 0.082, 3.802]], "Ti": [[1.787, 5.463, 8.908], [2.812, 5.295, 3.036], [9.492, 10.225, 1.191], [7.351, 5.22, 9.792], [8.129, 4.219, 2.72], [8.594, 8.091, 7.358], [6.504, 3.136, 4.763]], "Zr": [[9.108, 6.516, 4.687], [10.485, 4.218, 11.06], [6.861, 7.619, 1.846], [10.178, 4.829, 7.686], [3.609, 3.364, 6.655], [6.483, 6.099, 6.65], [0.117, 7.251, 2.0], [6.385, 9.423, 5.177]]}}, "run_times": ["melt and quench on the learned potential PET-MAD-S 1.6 (with VASP's single points, to correct its pressure), 6 runs (101 to 104 atoms): 7,155 to 9,514 s each on 4 vCPUs (AMD EPYC).", "r²SCAN+rVV10 relaxation in VASP, 6 runs (101 to 104 atoms): 836 to 4,045 s each on 16 vCPUs (AMD EPYC, Intel Xeon).", "r²SCAN response to a field in VASP, 4 runs (101 atoms): 1,517 to 2,894 s each on 16 vCPUs (AMD EPYC, Intel Xeon).", "r²SCAN+rVV10 force constants in VASP, 4 runs (101 atoms): 440 to 770 s each on 16 vCPUs (AMD EPYC).", "r²SCAN+rVV10 elastic constants in VASP, 6 runs (101 to 104 atoms): 1,084 to 1,925 s each on 16 vCPUs (AMD EPYC, Intel Xeon).", "HSE06 levels in VASP, 4 runs (101 atoms): 216 to 322 s each on 16 vCPUs (AMD EPYC, Intel Xeon).", "r²SCAN optical spectrum in VASP, 4 runs (101 atoms): 733 to 838 s each on 16 vCPUs (AMD EPYC, Intel Xeon)."]}